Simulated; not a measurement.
{"formula": "Ag2HgGeS4", "space_group": "I-42m", "property": "point defect", "of": {"defect": "Hg on Ag's site"}, "method": {"name": "HSE06 supercell at one k-point, with the atoms held where r²SCAN left them after a search in PBEsol, and corrected for its size", "program": "VASP 6.6.1, with our DFT code for the band gap and the permittivities, and pydefect 0.10.1 for the correction"}, "notes": ["Only the nearest neighbours are listed, so longer bonds may be left out.", "A shallow level's depth isn't the hybrid's own, since the model takes its mass and permittivity from the study in r²SCAN.", "The remaining notes are on the crystal's structure and ground state.", "r²SCAN puts Cu's and Ag's filled d levels too high, so such a compound's gap is typically 0.6 to 1.1 eV too narrow, and can close."], "caution": "Some of these results are doubtful; see the notes after them.", "values": {"host_band_gap_eV": 1.23, "stable_charges": [1, 0], "transition_levels": [{"charges": "+1/0", "above_valence_band_eV": 1.22, "below_conduction_band_eV": 0.01, "kind": "shallow donor"}]}, "structure": {"cell": {"a": 5.627, "c": 11.701}, "sites": [["Ag", "4d", 0, 0.5, 0.25], ["Hg", "2a", 0, 0, 0], ["Ge", "2b", 0, 0, 0.5], ["S", "8i", 0.2232, 0.2232, 0.3837]], "relaxed_in": "r²SCAN", "starting_structure": "a calculated one from the Alexandria database"}, "ground_state": {"method": "r²SCAN", "program": "our DFT code", "energy_above_hull_meV_per_atom": 11, "magnetic_order": "none"}, "notes_on_the_results": {"notes": ["Charges from +1 to −1 were calculated, in a supercell of 48 atoms whose images lie 10.6 Å apart. There, at one mean-value k-point, away from Γ, VASP relaxed eleven defect structures with PBEsol, and then, with r²SCAN, the best at each charge that the defect held. A relaxation stops, often at its first step in the second functional, once it is predicted to gain under 4 meV more in the first or 8 meV in the second, and that gain is counted. One that runs out of steps may have up to 50 meV left. The size correction (after Kumagai and Oba) uses a static permittivity of 10.2 to 15.4 by axis, from our DFT code's perturbation theory with r²SCAN. That functional gives this crystal a direct gap of only 0.55 eV, so the permittivity is a rough one, from a coarse k-mesh that avoids the points of high symmetry.", "VASP then ran HSE06 on two of the defect's structures and on the perfect cell, with the atoms held. Those are the states that were stable in r²SCAN or might become so, and the hybrid hasn't tested any other charge. The valence-band top is the perfect cell's highest level, moved by r²SCAN's step from its k-point to the true top, and the gap of 1.2 eV is HSE06's by our DFT code. These values leave out spin–orbit coupling, which narrows the ground state's gap by 0.03 eV.", "As the Fermi level rises through the gap, the defect's charge goes from +1 to 0. (+1/0) is shallow: no deeper state of its electron was found, and a hydrogen-like model with a calculated band mass of 0.14 free-electron masses binds it by roughly 0.011 eV. No negative state was found to be stable in the gap.", "Counting from the valence-band top, the study from r²SCAN's energies, in the same gap, has (+1/0) shallow, about 0.011 eV from the conduction-band bottom by a hydrogen-like model.", "At a charge of +1, it has 4 S at 2.59 Å, where Ag had 4 S at 2.54 Å.", "At a charge of −1 the extra electrons spread widely from each of the search's usual starting structures that settled in PBEsol, whose conduction band lies too low. So four distorted starting structures were relaxed again at a k-point where that band lies 0.25 eV higher. The lowest structure that kept those electrons localised was relaxed in r²SCAN at the usual k-point, and kept them there too.", "The remaining notes are on the crystal's structure and ground state.", "The crystal lies 11 meV per atom above another structure of this formula, one from the Materials Project in space group Pc."], "on_the_method": {"known_error": "This sort of defect wasn't checked systematically, but donors' levels deeper than 0.1 eV were 0.3 eV from measured ones on average, and anion vacancies' 0.5 eV."}}, "run_times": {"this_property": ["Our DFT code, HSE06 single point with band energies (8 atoms, 75 k-points, bands at 3 k-points): 53 s on 16 vCPUs (AMD EPYC).", "Our DFT code, r²SCAN single point with band energies (8 atoms, 5×5×5 k-mesh, bands at 4 k-points): 11 s on 4 vCPUs (AMD EPYC).", "Our DFT code, r²SCAN DFPT permittivity and Born charges with their ground state (8 atoms, 75 k-points): 4.5 min on 4 vCPUs (AMD EPYC).", "Our DFT code, r²SCAN DFPT Γ-point phonons with their ground state (8 atoms, 75 k-points): 8.2 min on 16 vCPUs (AMD EPYC).", "pydefect, finite-size charge corrections, 12 runs: 2 to 3 s each on 4 vCPUs (AMD EPYC), summing to 25 s.", "Its runs, timed or not, include those on the perfect crystal, and the semilocal search for the defect's structures."]}}